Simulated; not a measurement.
{"formula": "K2CdPdF6", "space_group": "Fm-3m", "property": "orbital make-up of the electronic states", "method": {"name": "r²SCAN, with Löwdin's projections of the states", "program": "our DFT code", "known_error": "In our tests on 61 crystals, our DFT code and VASP agreed within 0.05 eV on a centre and 1 point on a share nine times in ten, but another choice of orbitals often changes a share by 10 to 60% of itself, and typically moves a centre by 0.1 eV, or by 0.3 for an early metal's d and 0.7 for a metal's p."}, "notes": ["Our DFT code projects the states on free atoms' orbitals, made orthogonal by Löwdin's method, and our own script averages over energy, so counts and shares are approximate.", "A shell's centre is the mean energy of the middle 80% of its filled states, over all its element's atoms, and its marks are the means around their 10% and 90% points. Its count includes its share of the bonds, so a formally empty shell has one too.", "What a shell has below the lowest energy that is counted, as in the 2s bands of N, O and F, is left out, so its count can be short.", "In our tests against measurement (in arXiv:1505.05245 and arXiv:2007.11150), r²SCAN put the d states of Zn and Cd 1.6 to 3.2 eV too high.", "Energies are from the valence-band top, and states are counted down to −12 eV, or −17 for K 3p and Cd 4d. A shell may have gaps between its marks, so its centre is a mean and needn't be a level. Weight in a distant band can pull a mark far out, and the centre too.", "The shares of the highest filled and the lowest empty state are means over any states that are degenerate with them. Those within 0.3 eV can differ, since a flatter band nearby can outweigh that state.", "The rest of the states lies in shells that aren't named, such as most elements' outer s, or in no orbital, as between the atoms. Most metals' empty p shells aren't projected on, so their neighbours' counts and shares take in part of that weight.", "The remaining notes are on the crystal's structure and ground state.", "r²SCAN can choose the wrong magnetic order, or give one to a crystal that really has none."], "caution": "The crystal's structure or ground state is in some doubt; see the notes after the results.", "values": {"filled_shells": {"K 3p": {"electrons_per_atom": 6.0, "centre_eV": -12.8, "lower_mark_eV": -12.8, "upper_mark_eV": -12.8}, "Cd 4d": {"electrons_per_atom": 9.9, "centre_eV": -6.92, "lower_mark_eV": -7.7, "upper_mark_eV": -3.8}, "Pd 4d": {"electrons_per_atom": 8.3, "centre_eV": -2.04, "lower_mark_eV": -5.2, "upper_mark_eV": -0.7}, "F 2p": {"electrons_per_atom": 5.7, "centre_eV": -3.96, "lower_mark_eV": -5.9, "upper_mark_eV": -2.6}}, "shares_within_0.3_eV_of_the_valence_band_top_percent": {"Pd 4d": 49, "F 2p": 44, "Cd 4d": 4, "the rest": 3}, "shares_within_0.3_eV_of_the_conduction_band_bottom_percent": {"Pd 4d": 74, "F 2p": 17, "the rest": 9}, "shares_of_the_highest_filled_state_percent": {"F 2p": 47, "Pd 4d": 46, "Cd 4d": 5, "the rest": 2}, "shares_of_the_lowest_empty_state_percent": {"Pd 4d": 72, "F 2p": 12, "Cd 4d": 1, "the rest": 15}}, "structure": {"cell": {"a": 8.674}, "sites": [["K", "8c", 0.25, 0.25, 0.25], ["Cd", "4a", 0, 0, 0], ["Pd", "4b", 0.5, 0.5, 0.5], ["F", "24e", 0.252, 0, 0]], "relaxed_in": "r²SCAN", "starting_structure": "a calculated one from the Alexandria database"}, "ground_state": {"method": "r²SCAN", "program": "our DFT code", "energy_above_hull_meV_per_atom": 40, "magnetic_order": "antiferromagnetic"}, "notes_on_the_results": {"notes": ["The highest energy at which K 3p holds most of the states is −12.71 eV, and the next band begins 4.85 eV above that.", "The remaining notes are on the crystal's structure and ground state.", "Without a U, the gap in r²SCAN of a compound with moments on an open d shell can be several times too narrow."]}, "run_times": {"this_property": ["Our DFT code, r²SCAN single point with density of states (20 atoms, 48 k-points, 567-point k-mesh for the density of states, spin-polarised): 45 s on 16 vCPUs (Intel Xeon)."]}}